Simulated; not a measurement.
{"formula": "Ba3Ge5", "space_group": "Cmcm", "property": "barrier to an atom's migration", "of": {"atom": "Ge", "mechanism": "vacancy", "path": "the easiest that leads in all three directions"}, "method": {"name": "r²SCAN in a supercell, on paths from nudged elastic bands in the learned potential PET-MAD", "program": "The DFT code, with UPET 0.3.1 and ASE 3.30 for the paths", "known_error": ""}, "notes": ["The barrier is the least energy, above the lowest form of one isolated vacancy, at which the hops that were found join into one network in three directions. The energy to make the vacancy, its binding to other defects, and zero-point motion are left out.", "The supercell has 64 atoms and repeats every 13.5 Å, with the crystal's lattice held. The vacancy is neutral, since the crystal is a metal.", "The potential's own figures and the size corrections come from structures that the learned potential PET-MAD relaxed and DFT didn't. The potential was trained on r²SCAN.", "Each energy has its own size correction, for the strain between the defect and its periodic copies, which the potential finds in a cell of 320 atoms.", "An element's sites are numbered in the order in which the structure lists them.", "The search follows a limited number of forms and hops, and can miss a lower path.", "Fixed settings of the search for hops, unless a run says otherwise: BFGS relaxes the defect's forms to 0.015 eV/Å or for 150 steps, whichever comes first. Each hop is first relaxed halfway along, in up to 5 of the roomiest ways past the atoms in between. Only hops that may bear on a barrier, and a few more, get a band, by one of those ways. Another way gets one only if its middle lies below that band's top, so a lower way can be missed. A band starts with 5 to 9 images between its ends, and has springs of 1 eV/Å² and the improved tangent. FIRE moves it to 0.3 eV/Å or for 25 steps, and then, with its top image climbing and looser limits for the others, to 0.04 eV/Å or for 80 steps. A band that passes a resting place is split there. A top image that hasn't settled is then moved on its own, by BFGS. A hop is given up if its ends relax to other places, if over 0.12 eV/Å is left on its top image, or if an atom jumps over 2.2 Å between images. In a larger cell BFGS relaxes each form and saddle to 0.01 eV/Å or for 110 steps, with a saddle kept from moving along its unstable mode, or along its band if none is found. It counts as lost there if its fastest atom's distance to one of its 4 nearest neighbours changes by over 0.3 Å. Any band still running 120 minutes into the search is stopped, and so is any relaxation at 180 minutes.", "Fixed settings of the denser bands in PET-MAD: up to 12 hops that still have no saddle, and may decide the easiest path or the barrier that was asked for, get such bands from two starts, and keep the lower. Those have 7 to 35 images between their ends, whatever number the run has set, and springs of 5 eV/Å². FIRE moves them whole for up to 250 steps, and only then do their top images climb, by BFGS. They are given up 220 minutes into the search, and in this potential the search's other two limits on time are 180 minutes longer than usual.", "Fixed settings of DFT's correction of a hop: it takes up to 10 quasi-Newton steps, which start from the potential's force constants and move no atom over 0.2 Å. They end once the next is predicted to change the energy by under 0.02 eV, or 0.06 after the last that is allowed, and that change is added. A saddle whose first forces reach 0.15 eV/Å (rms) is also tested by a step off it, if any step is left."], "structure": {"cell": {"a": 10.362, "b": 8.686, "c": 10.388}, "sites": [["Ba", "4c", 0, 0.1544, 0.25], ["Ba", "8e", 0.2892, 0, 0], ["Ge", "4c", 0, 0.5716, 0.25], ["Ge", "8f", 0, 0.2045, 0.5732], ["Ge", "8g", 0.1785, 0.7843, 0.25]], "relaxed_in": "r²SCAN", "starting_structure": "a calculated one from the Materials Project"}, "values": {"barrier_in_all_three_directions_eV": 2.02, "hops_calculated_in_DFT": [{"between": "Ge2 and Ge2", "length_Å": 3.86, "direction": "in the bc plane", "saddle_above_the_lowest_form_eV": 1.98}, {"between": "Ge1 and Ge3", "length_Å": 4.16, "direction": "in the ab plane", "saddle_above_the_lowest_form_eV": 2.02}], "neighbours_of_the_moving_atom": {"at_the_limiting_saddle": "1 Ge at 2.56 Å and 3 Ba at 3.07 to 3.35 Å", "nearest_other_atom_there": "Ba at 3.59 Å", "nearest_Ge_there_had_they_not_moved": "2.73 Å", "nearest_Ge_when_it_is_on_its_lattice_site": "3 at 2.61 Å"}, "size_correction_in_the_barrier_eV": -0.04, "by_the_learned_potential_alone": {"barrier_in_all_three_directions_eV": 1.86, "energies_along_the_limiting_hop_without_size_correction_eV": [0.0, 0.07, 0.57, 1.39, 1.9, 1.57, 0.8, 0.45, 0.23], "limiting_hop_bows_by_Å": 0.4}}, "ground_state": {"method": "r²SCAN", "program": "dft", "energy_above_hull_meV_per_atom": 13, "magnetic_order": "none"}, "notes_on_the_results": {"notes": ["As the potential relaxes it, without DFT, the vacancy is lowest at Ge1. It is 0.22 eV higher at Ge2 and 0.23 eV higher at Ge3.", "The path also needs 2 other kinds of hop, with lower saddles, which this calculation left to the potential. Only hops between Ge's own sites were tried, though in an alloy a path through another element's may be lower.", "On the potential's vacancy and saddle, r²SCAN found forces of 0.09 eV/Å (rms). Relaxing them in r²SCAN moved atoms by up to 0.10 Å. That took 1 step for the vacancy and 1 step for the saddle.", "Of 17 candidate hops, the potential has a finished band for 8. With no correction for the cell's size, it has the limiting hop's top at 1.90 eV. The lowest hops that this calculation left to the potential are one from Ge1 to Ge3, of 2.61 Å in the ab plane, with its top at 0.47 eV; one from Ge2 to Ge3, of 2.61 Å along ⟨101⟩, at 0.52 eV; one from Ge1 to Ge2, of 2.67 Å in the bc plane, at 0.72 eV. Those with no finished band include one from Ge2 to Ge3, of 5.70 Å, whose roughly relaxed middle lies at 2.73 eV.", "The easiest path, which crosses the crystal along c, takes 1.98 eV, by a calculation that rests partly on structures which only the potential relaxed.", "In the supercell the potential has 1.83 eV for the saddle that limits its own easiest path, and on the same structures, with no atom moved, a second potential, PET-OMat, has 1.90 eV."]}, "run_times": {"this_property": ["The learned potential PET-MAD, relaxations and nudged elastic bands for a vacancy's hops, then single points of the smaller cell in PET-OMat (63 atoms, at least 8 paths, minima and saddles relaxed again with 319 atoms): 8.6 min on 16 vCPUs (AMD EPYC).", "The learned potential PET-MAD, finite-difference Hessian to precondition DFT's steps, 3 runs (63 atoms): 47 to 59 s each on 4 vCPUs (AMD EPYC), summing to 2.7 min.", "r²SCAN single point, 6 runs (63 atoms, 3×3×3 k-mesh): 56 s to 1.9 min each on 16 vCPUs (AMD EPYC), summing to 8.3 min.", "Together these used 4.7 vCPU-hours."]}}